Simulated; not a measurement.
{"formula": "Mn2Ta2O7", "space_group": "C2/m", "property": "Bader charges", "method": {"name": "r²SCAN+U (U = 1.7 eV on Mn), with Bader's analysis of the density", "program": "our DFT code", "known_error": "In our tests on over 100 crystals, our DFT code's and VASP's mean charges of an element differed by 0.01 e in the median, and by about 0.3 e at most, in perchlorates, where our DFT code's match a calculation with all the electrons."}, "notes": ["Sites are numbered by element in the order of the structure's list, and are given only where an element's atoms differ by 0.05 e or more.", "A Bader charge is not an oxidation state: in a salt it's usually smaller, and in an alloy it also counts how the atoms share the space.", "Our own script averages the atoms' charges, and gives any maximum of the density on a bond between two like atoms of a non-metal or metalloid to those atoms.", "The values leave out spin–orbit coupling.", "The remaining notes are on the crystal's structure and ground state.", "In our tests on oxides of divalent Mn or Ni, the gap in r²SCAN with a U was mostly too narrow, by up to 1.8 eV.", "r²SCAN+U can choose the wrong magnetic order, or give one to a crystal that really has none."], "caution": "The crystal's structure or ground state is in some doubt; see the notes after the results.", "values": {"mean_charges_e": {"Mn": 1.59, "Ta": 2.92, "O": -1.29}, "charges_of_unlike_sites_e": {"O1": -1.24, "O2": -1.35, "O3": -1.27}, "mean_basin_volumes_Å3": {"Mn": 10.9, "Ta": 10.7, "O": 16.3}}, "structure": {"cell": {"a": 6.615, "b": 9.021, "c": 5.372, "beta": 100.66}, "sites": [["Mn", "4g", 0, 0.3095, 0], ["Ta", "4i", 0.256, 0, 0.391], ["O", "2c", 0, 0, 0.5], ["O", "4i", 0.4368, 0, 0.7174], ["O", "8j", 0.2263, 0.1715, 0.2019]], "relaxed_in": "r²SCAN+U (U = 1.7 eV on Mn)", "starting_structure": "a calculated one from the Alexandria database"}, "ground_state": {"method": "r²SCAN+U", "program": "our DFT code", "energy_above_hull_meV_per_atom": 65, "magnetic_order": "antiferromagnetic"}, "notes_on_the_results": {"notes": ["The remaining notes are on the crystal's structure and ground state.", "Learned potentials relaxed some other structures of this formula and put them higher, and DFT didn't calculate them, so one may still be lower."]}, "run_times": {"this_property": ["Our DFT code, r²SCAN+U single point with Bader charges (22 atoms, 144 k-points, spin-polarised): 31 s on 16 vCPUs (AMD EPYC)."]}}